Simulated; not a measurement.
{"formula": "Na2PuSnTe4", "space_group": "P2/m", "property": "Bader charges", "method": {"name": "r²SCAN+rVV10, with Bader's analysis of the density", "program": "our DFT code", "known_error": "In our tests on over 100 crystals, our DFT code's and VASP's mean charges of an element differed by 0.01 e in the median, and by about 0.3 e at most, in perchlorates, where our DFT code's match a calculation with all the electrons."}, "notes": ["Sites are numbered by element in the order of the structure's list, and are given only where an element's atoms differ by 0.05 e or more.", "A Bader charge is not an oxidation state: in a salt it's usually smaller, and in an alloy it also counts how the atoms share the space.", "Our own script averages the atoms' charges, and gives any maximum of the density on a bond between two like atoms of a non-metal or metalloid to those atoms.", "Electrons between the atoms, as in an electride, count as an atom's unless the density has a maximum there.", "The values leave out spin–orbit coupling.", "The remaining notes are on the crystal's structure and ground state.", "A partly filled 5f shell has several states in r²SCAN, and a calculation can end in one that is up to 0.1 eV per atom above the lowest, with another gap and another ranking of the magnetic orders. In our tests, r²SCAN's volumes for metals with moments on plutonium ran from 6% too small to 10% too large.", "The ground state's moments on plutonium are the spins alone, without the orbital moments that spin–orbit coupling brings. The real moments on plutonium, and their order, may be quite different, and in many such metals they vanish.", "DFT can miss strong correlation in the 5f bands of plutonium, so the real states at the Fermi level may be quite different.", "r²SCAN+rVV10 can give a metal moments that are too large, or that the real one lacks, and can choose the wrong order."], "caution": "The crystal's structure or ground state is in some doubt; see the notes after the results.", "structure": {"cell": {"a": 7.797, "b": 4.404, "c": 7.789, "beta": 108.97}, "sites": [["Na", "1a", 0, 0, 0], ["Na", "1f", 0, 0.5, 0.5], ["Pu", "1e", 0.5, 0.5, 0], ["Sn", "1g", 0.5, 0, 0.5], ["Te", "2m", 0.2635, 0, 0.7493], ["Te", "2n", 0.2646, 0.5, 0.2579]], "relaxed_in": "r²SCAN+rVV10", "starting_structure": "a calculated one from the Alexandria database"}, "values": {"mean_charges_e": {"Na": 0.85, "Pu": 1.6, "Sn": 0.83, "Te": -1.03}, "charges_of_unlike_sites_e": {"Te1": -1.09, "Te2": -0.97}, "mean_basin_volumes_Å3": {"Na": 10.2, "Pu": 23.0, "Sn": 23.4, "Te": 46.5}}, "ground_state": {"method": "r²SCAN+rVV10", "program": "our DFT code", "energy_above_hull_meV_per_atom": 22, "magnetic_order": "ferrimagnetic", "kind_of_order_is_decided_in_this_method": false}, "notes_on_the_results": {"notes": ["The remaining notes are on the crystal's structure and ground state.", "Its opposed Pu moments are equal, as in an antiferromagnet, and it counts as ferrimagnetic only because the cell that was calculated lacks the symmetry that relates their sites in the structure that is given.", "In its magnetic order, a distortion shifts atoms by up to 0.02 Å, which is averaged out in the structure that is given.", "Spin–orbit coupling takes the ground state's density of states at the Fermi level from 0.38 to 0.51 per eV per atom."]}, "run_times": {"this_property": ["Our DFT code, r²SCAN+rVV10 single point with Bader charges, with its SCF unconverged (16 atoms, 224 k-points, spin-polarised): 11 min on 16 vCPUs (Intel Xeon).", "Our DFT code, r²SCAN+rVV10 single point with Bader charges (16 atoms, 224 k-points, spin-polarised): 17 min on 32 vCPUs (Intel Xeon).", "Together these used 12 vCPU-hours."]}}